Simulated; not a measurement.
{"formula": "La6RhAl2", "space_group": "P-62m", "property": "magnetic ground state among collinear orders", "method": {"name": "r²SCAN", "program": "dft", "known_error": "On metals with no moment on V to Ni or in an f shell in our tests, it told rightly whether a magnet has a net moment or is an antiferromagnet in 4 of 7, gave moments to 7 of 18 that have no magnetic order, and made weak magnets' moments several times too large. Its competing phases and elements may have used any of our builds. Put on one zero, their energies agreed within 0.13 meV per atom in nine of ten, but about one magnetic run in fifty ended in another state."}, "notes": ["The moments are spins alone, and a site's is that within a sphere whose radius is about 0.4 of its atom's shortest bond.", "A label such as La1 counts that element's sites, in the structure's order."], "caution": "Some of these results are doubtful; see the notes after them.", "structure": {"cell": {"a": 8.942, "c": 3.917}, "sites": [["La", "3f", 0.4069, 0, 0], ["La", "3g", 0.7574, 0, 0.5], ["Rh", "1a", 0, 0, 0], ["Al", "2d", "1/3", "2/3", 0.5]], "relaxed_in": "r²SCAN", "starting_structure": "a calculated one from the Alexandria database"}, "values": {"magnetic_order": "antiferromagnetic", "kind_of_order_is_decided_in_this_method": true, "net_moment_μB_per_formula_unit": 0.0, "site_moments_μB": {"La1": [0.09, -0.09], "La2": [0.09, -0.09, 0.0]}, "list_of_orders": [{"order": "the ground state's order", "energy_meV_per_magnetic_atom": -4.6}, {"order": "no moments", "energy_meV_per_magnetic_atom": 0}]}, "ground_state": {"method": "r²SCAN", "program": "dft", "energy_above_hull_meV_per_atom": 60}, "notes_on_the_results": {"notes": ["By their coarse meshes of k-points, the list's energies can be several meV off.", "Spins are opposed in all of the La1–La2 pairs at 3.70 Å and in none at 3.73 Å. The spins form (110) layers 1.2 to 3.3 Å apart, two up and two down. Only some starts reach its moments, and DFT often gives such a metal moments that the real one lacks, so this one's may not be real.", "This is the lowest state found from eight collinear starts. The list's distances and energies, per magnetic atom, are from rougher runs with fewer k-points, on the structure relaxed from parallel spins. With the two compared states relaxed and with the full k-points, this state lies 8.0 meV per magnetic atom below the state without moments. The atoms that count as magnetic here are 2/3 of the La.", "In its magnetic order, a distortion shifts atoms by up to 0.02 Å, which is averaged out in the structure that is given."]}}